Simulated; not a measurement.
{"formula": "Sc3HfIn4", "space_group": "Pmma", "property": "Bader charges", "method": {"name": "r²SCAN, with Bader's analysis of the density", "program": "our DFT code", "known_error": "In our tests on over 100 crystals, our DFT code's and VASP's mean charges of an element differed by 0.01 e in the median, and by about 0.3 e at most, in perchlorates, where our DFT code's match a calculation with all the electrons."}, "notes": ["Sites are numbered by element in the order of the structure's list, and are given only where an element's atoms differ by 0.05 e or more.", "A Bader charge is not an oxidation state: in a salt it's usually smaller, and in an alloy it also counts how the atoms share the space.", "Our own script averages the atoms' charges, and gives any maximum of the density on a bond between two like atoms of a non-metal or metalloid to those atoms.", "Electrons between the atoms, as in an electride, count as an atom's unless the density has a maximum there.", "The values leave out spin–orbit coupling.", "The remaining notes are on the crystal's structure and ground state.", "r²SCAN can give a metal moments that are too large, or that the real one lacks, and can choose the wrong order."], "caution": "The crystal's structure or ground state is in some doubt; see the notes after the results.", "structure": {"cell": {"a": 10.259, "b": 6.4, "c": 5.381}, "sites": [["Sc", "2a", 0, 0, 0], ["Sc", "2e", 0.25, 0, 0.343], ["Sc", "2f", 0.25, 0.5, 0.3434], ["Hf", "2b", 0, 0.5, 0], ["In", "4h", 0, 0.251, 0.5], ["In", "4k", 0.25, 0.2513, 0.8485]], "relaxed_in": "r²SCAN", "starting_structure": "a calculated one from the Alexandria database"}, "values": {"mean_charges_e": {"Sc": 1.24, "Hf": 0.66, "In": -1.09}, "charges_of_unlike_sites_e": {"Sc1": 1.21, "Sc2": 1.23, "Sc3": 1.27, "In1": -1.05, "In2": -1.14}, "mean_basin_volumes_Å3": {"Sc": 13.7, "Hf": 20.9, "In": 28.7}}, "ground_state": {"method": "r²SCAN", "program": "our DFT code", "energy_above_hull_meV_per_atom": 43, "magnetic_order": "ferromagnetic", "kind_of_order_is_decided_in_this_method": false}, "notes_on_the_results": {"notes": ["The remaining notes are on the crystal's structure and ground state.", "The magnetic order is undecided, since the lowest states are too close to rank with confidence."]}, "run_times": {"this_property": ["Our DFT code, r²SCAN single point with Bader charges (16 atoms, 256 k-points, spin-polarised): 80 s on 16 vCPUs (AMD EPYC)."]}}